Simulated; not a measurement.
{"formula": "K2HgSe2", "space_group": "C2/m", "property": "orbital make-up of the electronic states", "method": {"name": "r²SCAN+rVV10, with Löwdin's projections of the states", "program": "our DFT code", "known_error": "In our tests on 61 crystals, our DFT code and VASP agreed within 0.05 eV on a centre and 1 point on a share nine times in ten, but another choice of orbitals often changes a share by 10 to 60% of itself, and typically moves a centre by 0.1 eV, or by 0.3 for an early metal's d and 0.7 for a metal's p."}, "notes": ["Our DFT code projects the states on free atoms' orbitals, made orthogonal by Löwdin's method, and our own script averages over energy, so counts and shares are approximate.", "A shell's centre is the mean energy of the middle 80% of its filled states, over all its element's atoms, and its marks are the means around their 10% and 90% points. Its count includes its share of the bonds, so a formally empty shell has one too.", "Energies are from the valence-band top, and states are counted down to −17 eV. A shell may have gaps between its marks, so its centre is a mean and needn't be a level. Weight in a distant band can pull a mark far out, and the centre too.", "The shares of the highest filled and the lowest empty state are means over any states that are degenerate with them. Those within 0.3 eV can differ, since a flatter band nearby can outweigh that state.", "These states are calculated without spin–orbit coupling, which would split Hg 5d and Se 4p.", "The remaining notes are on the crystal's structure and ground state.", "The gap in r²SCAN+rVV10 is typically 20 to 30% too narrow, by our tests."], "caution": "Some of these results are doubtful; see the notes after them.", "structure": {"cell": {"a": 6.707, "b": 6.602, "c": 8.43, "beta": 106.36}, "sites": [["K", "4i", 0.282, 0, 0.6853], ["Hg", "2a", 0, 0, 0], ["Se", "4i", 0.2177, 0, 0.2835]], "relaxed_in": "r²SCAN+rVV10", "starting_structure": "a calculated one from the Alexandria database"}, "values": {"filled_shells": {"K 3p": {"electrons_per_atom": 6.0, "centre_eV": -13.22, "lower_mark_eV": -13.4, "upper_mark_eV": -13.1}, "Hg 5d": {"electrons_per_atom": 9.9, "centre_eV": -6.71, "lower_mark_eV": -6.9, "upper_mark_eV": -6.4}, "Se 4p": {"electrons_per_atom": 5.1, "centre_eV": -1.14, "lower_mark_eV": -3.3, "upper_mark_eV": -0.3}}, "shares_within_0.3_eV_of_the_valence_band_top_percent": {"Se 4p": 95, "Hg 5d": 3, "the rest": 2}, "shares_within_0.3_eV_of_the_conduction_band_bottom_percent": {"Se 4p": 31, "Hg 5d": 5, "the rest": 64}, "shares_of_the_highest_filled_state_percent": {"Se 4p": 96, "Hg 5d": 3, "the rest": 1}, "shares_of_the_lowest_empty_state_percent": {"Se 4p": 27, "Hg 5d": 5, "the rest": 68}}, "ground_state": {"method": "r²SCAN+rVV10", "program": "our DFT code", "energy_above_hull_meV_per_atom": 22, "magnetic_order": "none"}, "notes_on_the_results": {"notes": ["The highest energy at which K 3p holds most of the states is −13.07 eV, and the next band begins 0.75 eV above that.", "The rest of the states lies in shells that aren't named, such as most elements' outer s, or in no orbital, as between the atoms. At the conduction-band bottom it is so large that the named shells are a poor description. Most metals' empty p shells aren't projected on, so their neighbours' counts and shares take in part of that weight.", "The remaining notes are on the crystal's structure and ground state.", "The crystal lies 22 meV per atom above another structure of this formula, one from our own calculations in space group Pbam."]}, "run_times": {"this_property": ["Our DFT code, r²SCAN+rVV10 single point with density of states (5 atoms, 108 k-points, 1,008-point k-mesh for the density of states): 19 s on 16 vCPUs (Intel Xeon)."]}}